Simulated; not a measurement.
{"formula": "K2MgPuS4", "space_group": "P2/m", "property": "orbital make-up of the electronic states", "method": {"name": "r²SCAN, with Löwdin's projections of the states", "program": "our DFT code", "known_error": "In our tests on 61 crystals, our DFT code and VASP agreed within 0.05 eV on a centre and 1 point on a share nine times in ten, but another choice of orbitals often changes a share by 10 to 60% of itself, and typically moves a centre by 0.1 eV, or by 0.3 for an early metal's d and 0.7 for a metal's p."}, "notes": ["Our DFT code projects the states on free atoms' orbitals, made orthogonal by Löwdin's method, and our own script averages over energy, so counts and shares are approximate.", "A shell's centre is the mean energy of the middle 80% of its filled states, over all its element's atoms, and its marks are the means around their 10% and 90% points. Its count includes its share of the bonds, so a formally empty shell has one too.", "Energies are from the valence-band top, and states are counted down to −12 eV, or −17 for K 3p, Pu 6d and S 3p. A shell may have gaps between its marks, so its centre is a mean and needn't be a level. Weight in a distant band can pull a mark far out, and the centre too.", "In reality the 5f states of Pu are much changed by spin–orbit coupling and by correlation, which are left out, so their figures are only a rough guide.", "The shares of the highest filled and the lowest empty state are means over any states that are degenerate with them. Those within 0.3 eV can differ, since a flatter band nearby can outweigh that state.", "The rest of the states lies in shells that aren't named, such as most elements' outer s, or in no orbital, as between the atoms. Most metals' empty p shells aren't projected on, so their neighbours' counts and shares take in part of that weight.", "The d shell of Pu is wide enough to take in part of the neighbours' states, so its weight in the filled states can be too high.", "The remaining notes are on the crystal's structure and ground state.", "A partly filled 5f shell has several states in r²SCAN, and a calculation can end in one that is up to 0.1 eV per atom above the lowest, with another gap and another ranking of the magnetic orders.", "r²SCAN puts the filled 5f levels of plutonium too high and the empty ones too low, so the real gap may be much wider than r²SCAN's.", "r²SCAN can choose the wrong magnetic order, or give one to a crystal that really has none."], "caution": "The crystal's structure or ground state is in some doubt; see the notes after the results.", "values": {"filled_shells": {"K 3p": {"electrons_per_atom": 6.0, "centre_eV": -13.35, "lower_mark_eV": -13.6, "upper_mark_eV": -13.0}, "Pu 6d": {"electrons_per_atom": 2.4, "centre_eV": null, "lower_mark_eV": null, "upper_mark_eV": -1.5}, "Pu 5f": {"electrons_per_atom": 5.0, "centre_eV": -1.28, "lower_mark_eV": -2.2, "upper_mark_eV": -0.3}, "S 3p": {"electrons_per_atom": 4.9, "centre_eV": -1.87, "lower_mark_eV": -3.2, "upper_mark_eV": -0.8}}, "shares_within_0.3_eV_of_the_valence_band_top_percent": {"Pu 5f": 55, "S 3p": 42, "Pu 6d": 1, "the rest": 3}, "shares_within_0.3_eV_of_the_conduction_band_bottom_percent": {"Pu 5f": 82, "S 3p": 14, "Pu 6d": 1, "the rest": 3}, "shares_of_the_highest_filled_state_percent": {"Pu 5f": 50, "S 3p": 48, "the rest": 2}, "shares_of_the_lowest_empty_state_percent": {"Pu 5f": 93, "S 3p": 5, "the rest": 2}, "other_spins_edge_below_the_valence_band_top_eV": 0.61, "other_spins_edge_above_the_conduction_band_bottom_eV": 1.37, "top_and_bottom_have_opposite_spins": false}, "structure": {"cell": {"a": 6.736, "b": 4.037, "c": 7.64, "beta": 107.69}, "sites": [["K", "1a", 0, 0, 0], ["K", "1e", 0.5, 0.5, 0], ["Mg", "1f", 0, 0.5, 0.5], ["Pu", "1g", 0.5, 0, 0.5], ["S", "2m", 0.2327, 0, 0.6953], ["S", "2n", 0.2642, 0.5, 0.3008]], "relaxed_in": "r²SCAN", "starting_structure": "a calculated one from the Alexandria database"}, "ground_state": {"method": "r²SCAN", "program": "our DFT code", "energy_above_hull_meV_per_atom": 27, "magnetic_order": "ferromagnetic", "kind_of_order_is_decided_in_this_method": false}, "notes_on_the_results": {"notes": ["Part of Pu 6d lies far down, among the s bands, which pull its lower mark down to −11.8 eV, and can pull its centre too, which comes out at −4.58 eV, so neither is given as a value.", "The highest energy at which K 3p holds most of the states is −13.13 eV, and the next band begins 0.60 eV above that.", "The remaining notes are on the crystal's structure and ground state.", "The ground state's moments on plutonium are the spins alone, without the orbital moments that spin–orbit coupling brings. The real moments on plutonium, and their order, may be quite different, or they may vanish.", "The magnetic order is undecided, since the lowest states are too close to rank with confidence."]}, "run_times": {"this_property": ["Our DFT code, r²SCAN single point with density of states (8 atoms, 140 k-points, 1,008-point k-mesh for the density of states, spin-polarised): 43 s on 16 vCPUs (Intel Xeon)."]}}